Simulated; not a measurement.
{"formula": "ZrP2S6", "space_group": "P4_2/m", "property": "point defect", "of": {"defect": "Zr vacancy"}, "method": {"name": "r²SCAN supercell at one k-point, searched from several starting structures in PBEsol, corrected for its size, and set against HSE06's band edges", "program": "VASP 6.6.1, with our DFT code for the band edges and the permittivity, and pydefect 0.10.1 for the correction", "known_error": "This sort of defect wasn't checked systematically, but donors' levels deeper than 0.1 eV were 0.4 eV from measured ones on average, and anion vacancies' 0.6 eV; formation energies were 0.5 eV off for Schottky and Frenkel pairs, nearly all in halides, and a like calculation of neutral oxygen vacancies was 0.8 eV off."}, "notes": ["Charges from +4 to −2 were calculated, in a supercell of 54 atoms whose images lie 9.6 Å apart. There, at one mean-value k-point, away from Γ, VASP relaxed 26 defect structures with PBEsol, and then, with r²SCAN, the best at each charge that the defect held. A relaxation stops, often at its first step in the second functional, once it is predicted to gain under 4 meV more in the first or 8 meV in the second, and that gain is counted. One that runs out of steps may have up to 50 meV left. The size correction (after Kumagai and Oba) uses a static permittivity of 7.3 to 11.9 by axis.", "Only the nearest neighbours are listed, so longer bonds may be left out.", "The remaining notes are on the crystal's structure and ground state.", "The gap in r²SCAN is typically 20 to 30% too narrow, by our tests."], "caution": "Some of these results are doubtful; see the notes after them.", "values": {"stable_charges": null, "transition_levels": null, "formation_energy_with_fermi_level_at_valence_band_top_eV": null, "formation_energy_with_fermi_level_in_mid_gap_eV": null}, "structure": {"cell": {"a": 6.8, "c": 9.548}, "sites": [["Zr", "2e", 0, 0, 0.25], ["P", "4j", 0.0554, 0.3431, 0], ["S", "4j", 0.1807, 0.8405, 0], ["S", "8k", 0.207, 0.3066, 0.1791]], "relaxed_in": "r²SCAN", "starting_structure": "a calculated one from the Materials Project"}, "ground_state": {"method": "r²SCAN", "program": "our DFT code", "energy_above_hull_meV_per_atom": 0, "magnetic_order": "none"}, "notes_on_the_results": {"notes": ["The band edges are HSE06's, by our DFT code, 2.5 eV apart. Aligned by the mean electrostatic potential, HSE06's valence-band top lies 0.38 eV below r²SCAN's, and its conduction-band bottom 0.21 eV above r²SCAN's, whose gap is 1.92 eV with the supercell's settings. Unless it is said below, a deep level stays put while those edges move, so its depth changes by that edge's shift.", "The defect's levels aren't settled, since at a charge of +4 and +1 the whole cell rearranged. Started from the same rearrangement, the perfect supercell gains nothing that matters in PBEsol, so the rearrangement is the defect's own, and reaches too far for this cell.", "The study goes on without counting those runs of the defect, so none of the numbers below is settled. As the Fermi level rises through the gap, the defect's charge goes from +4 to 0, then −2. (+4/0) lies 0.26 eV above the valence-band top and 2.25 eV below the conduction-band bottom. It takes more than one electron at once (negative U), and there the charge +3 lies 0.03 eV higher, +2 lies 0.07 eV higher and +1 lies 0.27 eV higher. (0/−2) lies 1.19 eV above the valence-band top and 1.32 eV below the conduction-band bottom. It takes more than one electron at once (negative U), and there the charge −1 lies 0.15 eV higher.", "At a charge of 0, one S atom nearby moves 1.4 Å, and then has 1 S at 2.08 Å and 1 P at 2.13 Å, while 2 other S atoms move 0.9 to 1.1 Å. At a charge of −2, one S atom nearby moves 1.2 Å, and then has 1 S at 2.07 Å and 1 P at 2.19 Å, while one other S atom moves 0.8 Å. At a charge of +4, one S atom nearby moves 1.7 Å towards the site, and then has 1 S at 2.05 Å and 1 P at 2.13 Å, while 4 other S atoms move 0.9 to 1.4 Å.", "Formation energy, not settled: 2.95 eV with the Fermi level in mid-gap (2.05 eV at the valence-band top and 0.45 eV at the conduction-band bottom), under the conditions of growth that favour the defect most, with a chemical potential, counted from the element at 0 K, of −5.23 eV for Zr, in equilibrium with solid ZrP₂S₇ from the Materials Project and solid P₄S₇ from the Materials Project. Under the conditions that favour it least, it costs 0.76 eV more.", "At a charge of −1 the defect can capture a hole from the valence-band top, which frees 1.34 eV. Its luminescence isn't settled, since its levels aren't, so these numbers are only for information. The atoms then move, by 11.8 amu^½ Å in mass-weighted distance, and give 0.97 eV to phonons, so the emission peaks at 0.37 eV. Of that relaxation, 0.07 eV is the correction for the cell's size, mostly for the ions' polarisation beyond it. The motion and its forces are only those within the cell. By the forces that set off that motion, the phonons' mean energy is 8 meV, and so the Huang–Rhys factor is 128. That makes the band 0.20 eV wide at half its height in the cold, and 0.53 eV at 300 K. The two states' parabolas cross 0.03 eV up, which is the classical barrier to capture without light. Any error in HSE06's gap passes into these energies. This capture is at the level (0/−1), 1.34 eV above the valence-band top and 1.16 eV below the conduction-band bottom. That isn't among the levels above, since the state at a charge of −1 misses being stable by 0.15 eV where it comes nearest. In that state, with one unpaired electron and 35% of the atoms' spin on one S, one S atom nearby moves 1.2 Å, and then has 1 S at 2.07 Å and 1 P at 2.18 Å, while one other S atom moves 0.8 Å.", "At a charge of +4 and +1 at least one starting structure didn't settle, or rearranged the whole cell, and is left out. That near the valence-band top, and at so high a charge, (+4/0) may not lie in the gap at all, given the error of the correction for the cell's size.", "These further numbers aren't settled. States at a charge of +4 and +1 aren't counted, since the whole cell rearranged. If they are counted, then by r²SCAN's own states, at +4, +3, +2, +1, 0, −1 and −2, (+4/0) lies 0.34 eV above the valence-band top, and the uncounted state at a charge of +1 misses being stable by 0.49 eV.", "Another form of this crystal is 1 meV per atom lower, so this one may be unstable to a distortion that this supercell can't hold."]}, "run_times": {"this_property": ["Our DFT code, r²SCAN single point (18 atoms, 36 k-points): 9 s on 4 vCPUs (AMD EPYC).", "Our DFT code, HSE06 single point with band energies (18 atoms, 32 k-points, bands at 2 k-points): 99 s on 16 vCPUs (AMD EPYC).", "Our DFT code, r²SCAN single point with band energies (18 atoms, 54 k-points, bands at 4 k-points): 12 s on 4 vCPUs (AMD EPYC).", "Our DFT code, r²SCAN DFPT Γ-point phonons, permittivity and Born charges with their ground state (18 atoms, 36 k-points, further k-points of its own for the field's response): 63 s on 16 vCPUs (AMD EPYC).", "pydefect, finite-size charge corrections, 29 runs: 2 to 4 s each on 4 vCPUs, summing to 76 s.", "Its runs, timed or not, include those on the perfect crystal, and any on an element, but not those behind its hull of competing phases."]}}